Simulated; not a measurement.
{"formula": "Tl2Cr2GeS6", "space_group": "C2/m", "property": "band gap", "method": {"name": "HSE06, without phonons or spin–orbit coupling, but for the values that name the coupling", "program": "dft", "known_error": "In our tests on 44 magnetic insulators of 3d metals, HSE06 missed the measured gap, mostly an edge of absorption, by 0.7 eV on average, and was usually too wide."}, "notes": ["Whether the gap is direct is judged in the zone of the magnetic cell, which is twice as large as the crystal's primitive cell and folds its bands.", "HSE06 can open a false gap in a magnetic chalcogenide, pnictide or intermetallic compound of V, Cr, Fe, Co or Ni that is really a metal, or make a real gap far too wide: in one of our tests three times the measured one.", "That is with the moments along c, and is only an estimate, since a magnet's band edges may be other states in the two methods.", "The remaining notes are on the crystal's structure and ground state.", "r²SCAN can choose the wrong magnetic order, or give one to a crystal that really has none."], "caution": "The crystal's structure or ground state is in some doubt; see the notes after the results.", "values": {"band_gap_eV": 1.37, "gap_type": "indirect", "least_direct_gap_eV": 1.49, "band_gap_with_spin_orbit_eV": 1.33}, "structure": {"cell": {"a": 6.094, "b": 10.608, "c": 7.811, "beta": 105.27}, "sites": [["Tl", "4g", 0, 0.1663, 0], ["Cr", "4h", 0, 0.3316, 0.5], ["Ge", "2c", 0, 0, 0.5], ["S", "4i", 0.2761, 0, 0.3284], ["S", "8j", 0.2256, 0.1655, 0.6741]], "relaxed_in": "r²SCAN", "starting_structure": "a calculated one from the Alexandria database"}, "ground_state": {"method": "r²SCAN", "program": "dft", "energy_above_hull_meV_per_atom": 40, "band_gap_eV": 0.99, "band_gap_with_spin_orbit_eV": 0.95, "magnetic_order": "antiferromagnetic"}, "notes_on_the_results": {"notes": ["The gap with spin–orbit coupling is HSE06's, less the 0.04 eV that the coupling takes from the gap in r²SCAN on this structure.", "The remaining notes are on the crystal's structure and ground state.", "In its magnetic order, a distortion strains the crystal by up to 0.3% and shifts atoms by up to 0.01 Å, which is averaged out in the structure that is given."]}, "run_times": {"this_property": ["HSE06 single point with band energies (22 atoms, 18 k-points, bands at 9 k-points, spin-polarised): 94 s on 16 vCPUs (Intel Xeon).", "PBEsol+U single point (22 atoms, 8 k-points, spin-polarised): 15 s on 4 vCPUs (Intel Xeon).", "HSE06 single point (22 atoms, 18 k-points, spin-polarised): 47 s on 16 vCPUs (Intel Xeon).", "Together these used 39 vCPU-minutes."]}}